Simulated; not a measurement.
{"formula": "MoS2", "space_group": "P6_3/mmc", "property": "a dopant's or impurity's charge states, levels and formation energy", "of": {"defect": "interstitial Mn"}, "series": ["Guests between the atoms in MoS2 (P6_3/mmc)", "Mn between the atoms in different crystals"], "results": {"r²SCAN+rVV10": {"method": {"name": "r²SCAN+rVV10 supercell at one k-point, searched from several starting structures in PBEsol, corrected for its size, and set against HSE06's band edges, with the energies of the states that are stable or nearly so from a larger supercell of 114 atoms at four k-points", "program": "VASP 6.6.1 for the supercells and the alignment of the band edges, and our DFT code for the host's permittivities, gap in HSE06 and competing phases, with our own scripts for the search, the relaxations and the size correction", "known_error": "As it's run here, against 10 measured levels of interstitials (all in Si or Ge), this method was 0.08 eV off on average, or 7% of the gap (18% at worst), where guessing mid-gap is 27% off. Any that it didn't find in the gap (2) count as at its edge. That passed our mark. The tests of the method as it's run here weren't blind: the calculation, and our rules for which values count, were refined after results on those cases had been seen, though nothing was fitted to them. Formation energies were checked only for 8 interstitial 3d metals in Si, and were 0.43 eV (16%) from measured ones on average, and mostly too low.", "formation_energies": "They are VASP's, all lowered by 0.04 eV, which is our DFT code's difference from it on single points at a charge of +2, each with its own elements. That is because VASP's PAW files here are lighter."}, "values": {"host_band_gap_in_HSE06_eV": 1.48, "transition_levels": [{"charges": "+2/+1", "above_valence_band_eV": 0.91, "below_conduction_band_eV": 0.57}, {"charges": "+1/0", "above_valence_band_eV": 1.26, "below_conduction_band_eV": 0.22}], "formation_energy_with_fermi_level_at_valence_band_top_eV": {"+2": 0.19, "+1": 1.09, "0": 2.35, "-1": 3.87, "-2": 5.39, "-3": 7.53}, "formation_energy_with_fermi_level_in_mid_gap_eV": 1.67, "growth_for_these_energies": {"favours_the_defect": "most", "chemical_potentials_from_elements_at_0_K_eV": {"Mn": -0.84}, "in_equilibrium_with": ["elemental Mo", "solid MnS from the Materials Project"]}, "unpaired_electrons": {"+2": 5, "+1": 4, "0": null}, "capture_of_a_carrier": {"check_of_the_relaxation_energy": {"method": "r²SCAN+rVV10 in VASP, on its own structures, corrected for each cell's size", "in_the_first_supercell_at_one_k_point_eV": 0.04, "in_114_atoms_with_four_k_points_eV": 0.01}, "charge_before": 1, "captures": "hole", "zero_phonon_line_eV": 0.91, "relaxation_energy_eV": 0.04, "mean_phonon_energy_meV": null, "huang_rhys_factor": null, "classical_barrier_to_nonradiative_capture_eV": null, "emission_peak_if_radiative_eV": 0.87, "emission_width_at_300_K_eV": 0.11}}, "bader_charges": {"method": "Bader's partition of r²SCAN+rVV10's density in our DFT code, on VASP's structures and spins, in units of e. They are usually much smaller than formal charges.", "by_the_cell's_charge": {"+2": {"guest": 1.33, "nearest_neighbours": [{"element": "S", "count": 6, "mean_charge": -0.79, "in_the_perfect_crystal": -0.66}]}, "+1": {"guest": 1.22, "nearest_neighbours": [{"element": "S", "count": 6, "mean_charge": -0.79, "in_the_perfect_crystal": -0.66}]}, "0": {"guest": 0.97, "nearest_neighbours": [{"element": "S", "count": 4, "mean_charge": -0.82, "in_the_perfect_crystal": -0.66}]}}}, "second_code": {"method": "Our DFT code repeated the stable states in r²SCAN+rVV10 as single points on VASP's structures and spins, with its own PAW files and its own energies of the elements. It then searched each for a lower electronic state, with the spin free and the atoms held. The structures, the band edges, any change in a larger supercell and any hydrogen-like estimate are taken from the first calculation, so those aren't checked.", "levels_above_valence_band": {"(+2/+1)": {"VASP_eV": 0.91, "dft_eV": 0.91, "difference_as_percent_of_the_gap": 0.2}, "(+1/0)": {"VASP_eV": 1.26, "dft_eV": 1.25, "difference_as_percent_of_the_gap": -0.7}}, "formation_energy_from_the_elements_in_mid_gap": {"VASP_eV": 0.86, "dft_eV": 0.82, "difference_as_percent": -4.5}, "search_by_charge": {"+2": "It found no state more than 0.05 eV lower.", "+1": "It found no state more than 0.05 eV lower.", "0": "It found no state more than 0.05 eV lower."}}}, "HSE06": {"method": {"name": "HSE06 supercell at one k-point, with the atoms relaxed from where r²SCAN+rVV10 left them after a search in PBEsol, and corrected for its size, with r²SCAN+rVV10's changes of energy in a larger supercell of 114 atoms at four k-points", "program": "Our DFT code, after the semilocal runs in VASP 6.6.1, with our own scripts for the search, the relaxations and the size correction", "known_error": "As it's run here, against 9 measured levels of interstitials (all in Si or Ge), this method was 0.13 eV off on average, or 12% of the gap (28% at worst), where guessing mid-gap is 26% off. Any that it didn't find in the gap (2) count as at its edge. That missed our pass mark, since it lacked over a fifth of the levels. It gave no value for 1 more. The tests of the method as it's run here weren't blind: the calculation, and our rules for which values count, were refined after results on those cases had been seen, though nothing was fitted to them."}, "values": {"host_band_gap_eV": 1.35, "stable_charges": [2, 1, 0], "further_charges_may_be_stable": true, "transition_levels": [{"charges": "+2/+1", "above_valence_band_eV": 1.04, "below_conduction_band_eV": 0.31, "doubt": "One of its states may have a widely spread carrier, so it is less sure"}, {"charges": "+1/0", "above_valence_band_eV": 1.12, "below_conduction_band_eV": 0.23, "doubt": "One of its states may have a widely spread carrier, so it is less sure"}]}}, "DD-RSH-CAM": {"method": {"name": "DD-RSH-CAM supercell at one k-point, with the atoms relaxed from where r²SCAN+rVV10 left them after a search in PBEsol, and also from where the other hybrid did, and corrected for its size, with r²SCAN+rVV10's changes of energy in a larger supercell of 114 atoms at four k-points", "program": "Our DFT code, after the semilocal runs in VASP 6.6.1, with our own scripts for the search, the relaxations and the size correction", "known_error": "As it's run here, against 9 measured levels of interstitials (all in Si or Ge), this method was 0.23 eV off on average, or 20% of the gap (54% at worst), and mostly too high, where guessing mid-gap is 26% off. Any that it didn't find in the gap (2) count as at its edge. That missed our pass mark, since it lacked over a fifth of the levels. It gave no value for 1 more. The tests of the method as it's run here weren't blind: the calculation, and our rules for which values count, were refined after results on those cases had been seen, though nothing was fitted to them."}, "values": {"host_band_gap_eV": 1.38, "stable_charges": null, "transition_levels": [{"charges": "+2/+1", "above_valence_band_eV": null, "below_conduction_band_eV": null}, {"charges": "+1/0", "above_valence_band_eV": null, "below_conduction_band_eV": null}]}}}, "formation_energy_from_the_elements_in_mid_gap": {"about": "The guest comes from its element at 0 K, and any atom that it replaces returns to its own, so no compound limits their chemical potentials. The Fermi level is in the middle of HSE06's gap, and each method has its own lowest charge there. The elements have r²SCAN's structures and magnetic orders in each method, but for weak moments and moves worth under 0.05 eV, and any change that r²SCAN found in a larger supercell is added in each. Unless it's noted otherwise, the r²SCAN and rev-vdW-DF2 values are VASP's, shifted by our DFT code's difference from it on single points in r²SCAN. The HSE06 value comes from the same code and supercells as its levels, with no dispersion forces. The rev-vdW-DF2 value comes from single points in VASP on r²SCAN's structures and spins, at each charge within 0.5 eV of the lowest in r²SCAN. HSE06's and rev-vdW-DF2's formation energies haven't been checked against measurements. The charge in mid-gap is +2 in r²SCAN+rVV10, +2 in HSE06, +1 in rev-vdW-DF2. HSE06's value rests on elemental Mn, and a hybrid is poorly suited to a magnetic metal.", "r²SCAN+rVV10": {"program": "VASP, shifted towards our DFT code", "charge": 2, "energy_eV": 0.82}, "HSE06": {"program": "our DFT code", "charge": 2, "energy_eV": 0.37, "by_charge_with_fermi_level_at_valence_band_top_eV": {"+2": -0.97, "+1": 0.07, "0": 1.18}}, "rev-vdW-DF2": {"program": "VASP, shifted towards our DFT code", "charge": 1, "energy_eV": 1.67}, "agreement": {"on_the_sign": "they agree", "spread_eV": 1.3, "spread_as_percent_of_the_mean_size": 136}}, "explaining_quantities": {"about": "These are for the first supercell, and the charges that came out stable, except those whose energy is only an estimate. Each functional relaxes from the last one's structure, and stops once it's predicted to gain under 8 meV more (16 in r²SCAN, after its first step), so distances may be a few hundredths of an Å off its own minimum, or still the last one's. One k-point can split bonds that should be equal, by as much as 6% for a soft centre in a narrow gap, and so a splitting of that size doesn't show a real distortion. A guest's move off its site may be false too. Orbitals are Kohn–Sham ones at the supercell's one k-point, which misses the band edges, and count from that functional's own valence-band top with no correction for the cell's charge, so they aren't transition levels. The nearest atoms needn't all be bonded.", "host_band_edges_on_r²SCAN+rVV10's_structure_with_the_mean_potentials_aligned": {"r²SCAN+rVV10": {"valence_band_top_eV": 0.0, "conduction_band_bottom_eV": 1.02}, "HSE06": {"valence_band_top_eV": -0.29, "conduction_band_bottom_eV": 1.19}}, "host_static_permittivity_in_r²SCAN_principal_values": [5.8, 14.8, 14.8], "r²SCAN+rVV10": {"moments_and_shares": "within VASP's atomic spheres", "by_charge": {"+2": {"nearest_atoms_Å": {"S": [2.45, 2.45, 2.45, 2.45, 2.46, 2.46]}, "largest_move_of_a_host_atom_Å": 0.06, "the_cell's_moment_μB": 5, "moment_on_the_guest_μB": 4.29, "highest_filled_orbital": {"eV": -0.33, "percent_on_the_guest": 0}, "lowest_empty_orbital": {"eV": 1.01, "percent_on_the_guest": 7}}, "+1": {"nearest_atoms_Å": {"S": [2.42, 2.43, 2.44, 2.44, 2.44, 2.45]}, "largest_move_of_a_host_atom_Å": 0.05, "the_cell's_moment_μB": 4, "moment_on_the_guest_μB": 4.02, "highest_filled_orbital": {"eV": 0.99, "percent_on_the_guest": 25}, "lowest_empty_orbital": {"eV": 1.07, "percent_on_the_guest": 6}}, "0": {"is_settled": false, "nearest_atoms_Å": {"S": [2.14, 2.21, 2.22, 2.24]}, "largest_move_of_a_host_atom_Å": 0.13, "the_cell's_moment_μB": 3, "moment_on_the_guest_μB": 3.22, "highest_filled_orbital": {"eV": 0.69, "percent_on_the_guest": 35}, "lowest_empty_orbital": {"eV": 0.99, "percent_on_the_guest": 15}}}}, "HSE06": {"moments_and_shares": "Hirshfeld's and Voronoi's, in our DFT code", "by_charge": {"+2": {"nearest_atoms_Å": {"S": [2.47, 2.47, 2.48, 2.48, 2.48, 2.48]}, "largest_move_of_a_host_atom_Å": 0.07, "the_cell's_moment_μB": 5, "moment_on_the_guest_μB": 4.4, "highest_filled_orbital": {"eV": -0.36, "percent_on_the_guest": 0}, "lowest_empty_orbital": {"eV": 1.49, "percent_on_the_guest": 8}}, "+1": {"nearest_atoms_Å": {"S": [2.45, 2.46, 2.46, 2.47, 2.47, 2.47]}, "largest_move_of_a_host_atom_Å": 0.07, "the_cell's_moment_μB": 4, "moment_on_the_guest_μB": 4.3, "highest_filled_orbital": {"eV": 1.2, "percent_on_the_guest": 8}, "lowest_empty_orbital": {"eV": 1.51, "percent_on_the_guest": 3}}, "0": {"nearest_atoms_Å": {"S": [2.46, 2.47, 2.47, 2.47, 2.49, 2.49]}, "largest_move_of_a_host_atom_Å": 0.12, "the_cell's_moment_μB": 5, "moment_on_the_guest_μB": 4.42, "highest_filled_orbital": {"eV": 0.98, "percent_on_the_guest": 5}, "lowest_empty_orbital": {"eV": 1.58, "percent_on_the_guest": 4}}}}, "DD-RSH-CAM": {"moments_and_shares": "Hirshfeld's and Voronoi's, in our DFT code", "by_charge": {"+2": {"is_settled": false, "nearest_atoms_Å": {"S": [2.48, 2.49, 2.49, 2.49, 2.49, 2.49]}, "largest_move_of_a_host_atom_Å": 0.08, "the_cell's_moment_μB": 5, "moment_on_the_guest_μB": 4.52, "highest_filled_orbital": {"eV": -0.34, "percent_on_the_guest": 0}, "lowest_empty_orbital": {"eV": 1.49, "percent_on_the_guest": 8}}, "+1": {"is_settled": false, "nearest_atoms_Å": {"S": [2.49, 2.49, 2.49, 2.49, 2.5, 2.5]}, "largest_move_of_a_host_atom_Å": 0.1, "the_cell's_moment_μB": 6, "moment_on_the_guest_μB": 4.61, "highest_filled_orbital": {"eV": 1.04, "percent_on_the_guest": 9}, "lowest_empty_orbital": {"eV": 1.66, "percent_on_the_guest": 4}}, "0": {"is_settled": false, "nearest_atoms_Å": {"S": [2.48, 2.49, 2.49, 2.49, 2.51, 2.51]}, "largest_move_of_a_host_atom_Å": 0.12, "the_cell's_moment_μB": 5, "moment_on_the_guest_μB": 4.57, "highest_filled_orbital": {"eV": 0.94, "percent_on_the_guest": 6}, "lowest_empty_orbital": {"eV": 1.57, "percent_on_the_guest": 3}}}}}, "structure": {"host": {"relaxed_in": "r²SCAN+rVV10", "relaxed_by": "our DFT code", "cell": {"a": 3.173, "c": 12.436}, "sites": [["Mo", "2c", "1/3", "2/3", 0.25], ["S", "4f", "1/3", "2/3", 0.6249]], "starting_structure": "a measured one from the Crystallography Open Database"}, "defect_in_r²SCAN+rVV10": {"supercell_vectors_Å": [[9.52, 0.0, 0.0], [4.76, 8.244, 0.0], [0.0, 0.0, 12.436]], "the_16_nearest_atoms_from_the_guest_by_charge_Å": {"+2": [["S", 1.59, 0.92, 1.62], ["S", 1.6, -0.93, -1.61], ["S", -1.6, -0.92, -1.61], ["S", 0.0, 1.85, -1.61], ["S", -1.61, 0.92, 1.61], ["S", -0.01, -1.86, 1.61], ["Mo", -0.02, 1.83, 3.16], ["Mo", 1.58, -0.93, 3.16], ["Mo", 0.0, -1.84, -3.16], ["Mo", -1.59, 0.93, -3.16], ["Mo", 1.6, 0.93, -3.16], ["Mo", -1.61, -0.93, 3.16], ["S", -0.01, 3.66, 1.6], ["S", 3.17, -1.84, 1.6], ["S", 0.0, -3.67, -1.6], ["S", 3.18, 1.83, -1.6]], "+1": [["S", -1.6, -0.91, -1.57], ["S", 1.61, -0.91, -1.57], ["S", -1.6, 0.93, 1.59], ["S", 0.01, -1.83, 1.61], ["S", 1.61, 0.93, 1.59], ["S", 0.0, 1.85, -1.6], ["Mo", 0.01, -1.83, -3.13], ["Mo", 0.0, 1.85, 3.14], ["Mo", -1.6, 0.93, -3.14], ["Mo", 1.61, 0.93, -3.14], ["Mo", -1.6, -0.91, 3.16], ["Mo", 1.61, -0.91, 3.16], ["S", -3.17, -1.82, 1.59], ["S", 0.0, -3.66, -1.57], ["S", -3.18, 1.84, -1.57], ["S", 3.19, -1.82, 1.59]], "0, not settled": [["S", -0.01, -0.03, -2.14], ["S", -0.01, 1.89, 1.14], ["S", 1.64, -0.97, 1.14], ["S", -1.66, -0.97, 1.15], ["Mo", -0.01, -0.03, 2.75], ["S", 1.56, 2.72, -2.07], ["S", 3.15, -0.03, -2.07], ["S", -1.59, 2.72, -2.07], ["S", -3.18, -0.04, -2.06], ["S", 1.58, -2.77, -2.07], ["S", -1.6, -2.76, -2.07], ["S", 3.16, 1.81, 1.17], ["S", -3.19, 1.81, 1.16], ["S", -0.01, -3.69, 1.16], ["Mo", -0.01, 1.84, -3.65], ["Mo", 1.6, -0.96, -3.66]]}}}, "notes": {"on all the methods": ["Charges from +3 to −3 were calculated, in a supercell of 54 atoms whose images lie 9.5 Å apart. There, at one mean-value k-point, away from Γ, VASP relaxed 118 defect structures with PBEsol, and then, with r²SCAN+rVV10, the best at each charge that the defect held. A relaxation stops, often at its first step in the second functional, once it is predicted to gain under 4 meV more in the first or 8 meV in the second (16 after its first step), and that gain is counted. One that runs out of steps may have up to 50 meV left. The size correction (after Kumagai and Oba) uses a static permittivity of 5.8 to 14.8 by axis. That correction takes the crystal as uniform, and served for the search's comparisons of sites, structures and spins in PBEsol and r²SCAN+rVV10, and for relaxation energies. For the formation energies and levels it was then replaced, in each functional and supercell, by a like correction for a Gaussian charge in a stack of dielectric slabs, one for each layer, with 0.7 Å of vacuum between them and the same overall permittivities. That includes a dipole across the nearest gap between layers, whose size was matched to the far atoms' potentials. None of the tests against measurements used the slabs. Of the structures in PBEsol, 64 began from random places, at charges of +2, +1, 0, −1, −2 and −3, and twelve of these came to no usable end. Where PBEsol left other forms near the best there, the lowest few were relaxed in r²SCAN+rVV10 too. Last, eleven in PBEsol began from the best structure of a nearby charge. That stage, with its finds carried to nearby charges, lowered the first supercell's own state by 0.71 eV at +2. Since the first supercell's size can decide between close structures, one more of them, at a charge of +1, was relaxed in r²SCAN+rVV10 in a larger one too. No clearly lower state came of that.", "Only its likeliest places and some random ones were calculated, so a lower one may have been missed.", "A guest that takes a host atom's site, and leaves that atom between the others, can count as this defect too, but the search often misses such forms. The values aren't compared with those of the two as separate defects, which may cost less.", "Only the nearest neighbours are listed, so longer bonds may be left out.", "Every value leaves out spin–orbit coupling, which in r²SCAN+rVV10 hardly changes the host's gap.", "The host was relaxed with its symmetry kept. On a coarser k-mesh that both codes took, VASP's gap with the supercell's PAW files differs from our DFT code's in HSE06 by +0.013 eV (+0.9%), and in DD-RSH-CAM by +0.011 eV (+0.7%).", "DD-RSH-CAM's share of exact exchange comes from the electronic permittivity in r²SCAN, and wasn't made self-consistent. Fitted to the screening in the random-phase approximation on r²SCAN's bands, its inverse range is 1.39 Å⁻¹.", "The search can still miss a lower structure. In 91 settled defects of a random sample, twelve further random starting structures at each charge that they held lowered the least energy at some Fermi level by over 0.1 eV in 11, in r²SCAN's first supercell. The median of those falls was 0.4 eV (17% of the gap), and the largest 1.9 eV. Counting unstable charges too, 27 of 424 states fell by over 0.1 eV. This record's values include no such further random structures.", "To scale any error here, 0.1 eV is 6.8% of this crystal's gap in HSE06. The tests and other runs of ours that the methods' notes cite mostly used earlier builds of the programs."], "on r²SCAN+rVV10": ["Aligned by the mean electrostatic potential, HSE06's valence-band top lies 0.29 eV below r²SCAN+rVV10's, and its conduction-band bottom 0.17 eV above r²SCAN+rVV10's, whose gap is 1.02 eV with the supercell's settings. Unless it is said below, a deep level stays put while those edges move, so its depth changes by that edge's shift.", "With r²SCAN+rVV10, VASP also relaxed the states that are stable or nearly so in a larger supercell, of 114 atoms whose images lie 13.8 Å apart, and corrected them likewise. That changed their energies by +0.02 eV at +2, −0.04 eV at +1, −0.02 eV at 0 and −0.11 eV at −1. In that cell they and the perfect crystal were last relaxed with four k-points in place of one, which by itself changed their energies by up to 0.01 eV, except that a state with a trapped or a widely spread carrier kept one, and takes that change from a state without it. One more state was run in that cell, but at a charge of −2, a carrier that was held in the first cell didn't stay localised there by our test, which can be too strict, so its energy is less sure. The results include those changes, while the structures and the relaxation that follows a capture are the first cell's. Any other charge takes the change of the nearest one that was repeated. Counting from the valence-band top, the first cell alone gave (+2/+1) at 0.97 eV; (+1/0) at 1.25 eV.", "No negative state was found to be stable in the gap (though the crossing (0/−1) lies only 0.04 eV inside the conduction band).", "At a charge of +2, with five unpaired electrons and 90% of the atoms' spin on one Mn, it has 6 S at 2.45 Å. At a charge of +1, with four unpaired electrons and 84% of the atoms' spin on one Mn, it has 6 S at 2.44 Å. At a charge of 0, with three unpaired electrons and 79% of the atoms' spin on one Mn, it has 4 S at 2.14 to 2.24 Å.", "From its element at 0 K, whatever else that would form, it costs 0.84 eV less.", "At a charge of +1 the defect can capture a hole from the valence-band top, which frees 0.91 eV. The atoms then move, by 1.1 amu^½ Å in mass-weighted distance, and give 0.04 eV to phonons, so the emission peaks at 0.87 eV. They relax too little within the cell for the phonons' energy to be told from noise, but by a classical estimate the band is 0.11 eV wide at half its height at 300 K. As it came, that energy is 40 meV, for a Huang–Rhys factor of 1.0, which is only for information. The two states' parabolas cross 4.6 eV up, which is the classical barrier to capture without light. Any error in HSE06's gap passes into these energies. This isn't the light of a transition within Mn's own d or f shells, which wasn't calculated. With so little relaxation the barrier can't be told from noise either. In our tests of an earlier version of this method in GaN, emission peaks were 0.15 to 0.9 eV too low, or 4 to 26% of its gap.", "Each layer's mean position in its plane was held, since in a supercell one defect can make whole layers slide, as it couldn't in a large crystal. Where Mn has a partly filled d or f shell, its levels are less sure, since r²SCAN misplaces such a shell. The spin isn't settled, since in the first supercell, with five unpaired electrons the charge of 0 lies only about 0.11 eV higher than with three.", "No formation energy is given at a charge of +3, where the spin that lay lowest in PBEsol had some of its charge in a band, so that the one that was kept may be an excited state.", "At a charge of −1, where it isn't stable, the last carriers may be the band's own, which only so small a cell holds near the defect.", "The chemical potentials rest on energies at 0 K in r²SCAN+rVV10, by our DFT code, of the elements, the host and any competing phases, each relaxed within its symmetry and searched for lower magnetic states in small cells. Those phases were picked from lists of known and predicted crystals by earlier calculations and learned potentials' estimates, so one may have been missed. Unmeasured cells that seem to be only the host with a little of the guest weren't counted."], "on HSE06": ["Our DFT code then relaxed the perfect cell and ten of the defect's structures in HSE06, on the same lattice but without dispersion forces. The perfect cell's atoms moved by up to 0.02 Å, which gained 0.14 eV, and the defect's structures were given the same moves beforehand. The valence-band top and the gap of 1.35 eV are HSE06's by our DFT code for the crystal's own cell, whose atoms were relaxed likewise, but on a k-mesh and with its symmetry kept. That narrowed the gap by 0.13 eV.", "A carrier is widely spread in the hybrid. Such an electron's level is less sure, and for interstitial 3d metals in Si has come out too shallow.", "A charge of −1 isn't counted, since its last carriers may belong to the host, and stay near the defect only in so small a cell. But it may be a real state of the defect.", "At each structure's end our DFT code searched for a lower electronic state, with the net spin free. The atoms were held in that search, so it can miss a state that is lower only once they have moved. At a charge of +3 it found a state 2.62 eV lower, with a net moment of 4.0 μB, which isn't counted, since a carrier is in a band or a wide orbital there, which gains too much by exchange with itself in so small a cell. At a charge of −3 the state that counts is that search's, with opposed moments and no net spin, and lies 1.41 eV below the state with no net spin from which the search began, which is part of its gain on relaxing.", "With r²SCAN+rVV10, VASP also relaxed the states that are stable or nearly so in a larger supercell, of 114 atoms whose images lie 13.8 Å apart, and corrected them likewise. That changed their energies by +0.02 eV at +2, −0.04 eV at +1, −0.02 eV at 0 and −0.11 eV at −1. In that cell they and the perfect crystal were last relaxed with four k-points in place of one, which by itself changed their energies by up to 0.01 eV, except that a state with a trapped or a widely spread carrier kept one, and takes that change from a state without it. One more state was run in that cell, but at a charge of −2, a carrier that was held in the first cell didn't stay localised there by our test, which can be too strict, so its energy is less sure. HSE06 wasn't run in that cell, and its energies at those charges are given the same changes. Any other charge takes the change of the nearest one that was repeated.", "As the Fermi level rises through the gap, the defect's charge seems to go from +2 to +1, then 0, then −1. (+2/+1) lies 1.04 eV above the valence-band top and 0.31 eV below the conduction-band bottom. (+1/0) lies 1.12 eV above the valence-band top and 0.23 eV below the conduction-band bottom. (0/−1) isn't settled, and came out 1.29 eV above the valence-band top and 0.06 eV below the conduction-band bottom.", "At a charge of +1, with four unpaired electrons and 76% of the atoms' spin on one Mn, it has 6 S at 2.46 Å.", "The defect's own relaxation in HSE06 gained 0.02 eV at +3, 0.01 eV at +2, 0.04 eV at +1, 0.11 eV at 0, 0.22 eV at −1, 0.33 eV at −2 and 1.43 eV at −3. At a charge of +1 and 0 a carrier has a wide orbital, which in so small a cell gains up to 0.13 eV too much by exchange with itself, so it may be bound that much less.", "The following capture's numbers are only for information, and aren't settled, since a carrier has a wide orbital, which so small a cell confines. At a charge of +1 the defect can capture a hole from the valence-band top, which frees 1.04 eV. The atoms then move, by 0.9 amu^½ Å in mass-weighted distance, and give 0.04 eV to phonons, so the emission peaks at 1.01 eV. They relax too little within the cell for the phonons' energy to be told from noise, but by a classical estimate the band is 0.10 eV wide at half its height at 300 K. As it came, that energy is 40 meV, for a Huang–Rhys factor of 0.9, which is only for information. The two states' parabolas cross 7.0 eV up, which is the classical barrier to capture without light. Any error in HSE06's gap passes into these energies.", "Each layer's mean position in its plane was held, since in a supercell one defect can make whole layers slide, as it couldn't in a large crystal. Where Mn has a partly filled d or f shell, its levels are less sure, since its starting structures and spins come from semilocal functionals, and a hybrid too can misplace such a shell.", "The charge +1 is stable by only 0.04 eV, which is within this method's error, so it may not be stable at all."], "on DD-RSH-CAM": ["Our DFT code then relaxed the perfect cell and eleven of the defect's structures in DD-RSH-CAM, on the same lattice but without dispersion forces. The perfect cell's atoms moved by up to 0.02 Å, which gained 0.14 eV, and the defect's structures were given the same moves beforehand. The valence-band top and the gap of 1.38 eV are DD-RSH-CAM's by our DFT code for the crystal's own cell, whose atoms were relaxed likewise, but on a k-mesh and with its symmetry kept. That narrowed the gap by 0.11 eV. DD-RSH-CAM's share of exact exchange falls from 100% at short range to 8% at long range, which is the inverse of the crystal's electronic permittivity, and is half way between at 0.3 Å. Where a band edge is made of d levels whose shell isn't full, DD-RSH-CAM's gap can be far too wide: by 1 to 3 eV in the monoxides from MnO to NiO (Liu et al., 2020, J. Phys.: Condens. Matter 32, 015502). In our tests it is 0.7 eV too wide in TiO₂, whose shell is empty, and in LiCoO₂, whose cobalt has no moment, it is 6.5 eV where HSE06 gives 4.2.", "A carrier is widely spread in the hybrid. Such an electron's level is less sure, and for interstitial 3d metals in Si has come out too shallow. The levels beside a charge of −1 aren't settled.", "A charge of −1 isn't counted, since its last carriers are probably the band's own, which only so small a cell holds near the defect.", "At each structure's end our DFT code searched for a lower electronic state, with the net spin free. The atoms were held in that search, so it can miss a state that is lower only once they have moved. At a charge of +3 it found a state 4.12 eV lower, with a net moment of 4.0 μB, which isn't counted, since a carrier is in a band or a wide orbital there, which gains too much by exchange with itself in so small a cell. At a charge of +1 the state that counts is that search's, with six unpaired electrons, and lies 0.16 eV below the state with four unpaired electrons from which the search began, which is part of its gain on relaxing. At a charge of −3 the state that counts is that search's, with opposed moments and no net spin, and lies 3.64 eV below the state with no net spin from which the search began, which is part of its gain on relaxing.", "At a charge of −1 the defect was also relaxed from the structure and spin that it has in HSE06, which gave no clearly lower state that it holds tightly.", "With r²SCAN+rVV10, VASP also relaxed the states that are stable or nearly so in a larger supercell, of 114 atoms whose images lie 13.8 Å apart, and corrected them likewise. That changed their energies by +0.02 eV at +2, −0.04 eV at +1, −0.02 eV at 0 and −0.11 eV at −1. In that cell they and the perfect crystal were last relaxed with four k-points in place of one, which by itself changed their energies by up to 0.01 eV, except that a state with a trapped or a widely spread carrier kept one, and takes that change from a state without it. One more state was run in that cell, but at a charge of −2, a carrier that was held in the first cell didn't stay localised there by our test, which can be too strict, so its energy is less sure. DD-RSH-CAM wasn't run in that cell, and its energies at those charges are given the same changes. Any other charge takes the change of the nearest one that was repeated.", "As the Fermi level rises through the gap, the defect's charge seems to go from +2 to +1, then 0, then −1. (+2/+1) isn't settled, and came out 0.87 eV above the valence-band top and 0.51 eV below the conduction-band bottom. (+1/0) isn't settled, and came out 1.26 eV above the valence-band top and 0.11 eV below the conduction-band bottom. (0/−1) isn't settled, and came out 1.34 eV above the valence-band top and 0.03 eV below the conduction-band bottom.", "Counting from the valence-band top, the study from r²SCAN+rVV10's energies, in HSE06's gap of 1.5 eV, has (+2/+1) at 0.91 eV; (+1/0) at 1.26 eV. That puts (+2/+1) 0.57 eV and (+1/0) 0.22 eV below HSE06's conduction-band bottom.", "The defect's own relaxation in DD-RSH-CAM gained 0.11 eV at +3, 0.03 eV at +2, 0.25 eV at +1, 0.14 eV at 0, 0.23 eV at −1, 0.88 eV at −2 and 3.67 eV at −3. At a charge of +1, 0 and −1 a carrier has a wide orbital, which in so small a cell gains up to 0.16 eV too much by exchange with itself, so it may be bound that much less.", "The following capture's numbers are only for information, and aren't settled, since its level isn't. At a charge of +1 the defect can capture a hole from the valence-band top, which frees 0.87 eV. The atoms then move, by 0.9 amu^½ Å in mass-weighted distance, and give 0.01 eV to phonons, so the emission peaks at 0.85 eV. They relax too little within the cell for the phonons' energy to be told from noise, but by a classical estimate the band is 0.07 eV wide at half its height at 300 K. As it came, that energy is 46 meV, for a Huang–Rhys factor of 0.3, which is only for information. The two states' parabolas cross 12.2 eV up, which is the classical barrier to capture without light. Any error in DD-RSH-CAM's gap passes into these energies.", "Each layer's mean position in its plane was held, since in a supercell one defect can make whole layers slide, as it couldn't in a large crystal. Where Mn has a partly filled d or f shell, its levels are less sure, since its starting structures and spins come from semilocal functionals, and a hybrid too can misplace such a shell. "]}, "run_times": ["HSE06 single point, with a search for lower states, in our DFT code (54 atoms): 12 s on one H200.", "HSE06 relaxation, with a search for lower states, in our DFT code (54 atoms): 14 s on one H200.", "HSE06 band edges of the host in our DFT code, 2 runs (6 atoms): 10 to 11 s each on 16 vCPUs (AMD EPYC).", "HSE06 relaxation of the host's own cell in our DFT code (6 atoms): 13 s on 8 vCPUs (AMD EPYC).", "HSE06 relaxation, with a search for lower states, in our DFT code, 11 runs (55 atoms): 347 to 3,530 s each on 8 vCPUs (AMD EPYC, Intel Xeon).", "DD-RSH-CAM single point, with a search for lower states, in our DFT code (54 atoms): 22 s on one H200.", "DD-RSH-CAM relaxation, with a search for lower states, in our DFT code (54 atoms): 16 s on one H200.", "DD-RSH-CAM band edges of the host in our DFT code, 2 runs (6 atoms): 11 s each on 16 vCPUs (AMD EPYC).", "DD-RSH-CAM relaxation of the host's own cell in our DFT code (6 atoms): 11 s on 8 vCPUs (AMD EPYC).", "DD-RSH-CAM relaxation, with a search for lower states, in our DFT code, 13 runs (54 to 55 atoms): 361 to 3,917 s each on 8 vCPUs (AMD EPYC, Intel Xeon).", "HSE06 single point, with a search for lower states, in our DFT code (55 atoms): 180 s on 8 vCPUs (AMD EPYC).", "DD-RSH-CAM single point, with a search for lower states, in our DFT code (55 atoms): 230 s on 8 vCPUs (AMD EPYC).", "HSE06 single point of a reference in our DFT code (29 atoms): 716 s on 8 vCPUs (AMD EPYC).", "r²SCAN+rVV10 single point, with a search for lower states, in our DFT code, 4 runs (54 to 55 atoms): 59 to 372 s each on 8 vCPUs (AMD EPYC, Intel Xeon).", "r²SCAN+rVV10 single point of a reference in our DFT code (29 atoms): 79 s on 8 vCPUs (AMD EPYC)."]}